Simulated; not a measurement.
{"material": "amorphous Si₂N₂O", "defect": "Fe in place of Si", "method": "These results are calculated by density functional theory, in the hybrid HSE06 unless a key names another functional. The film is modelled by 6 periodic cells, with no surface, which were chosen from 32 for a low energy, a wide gap and few dangling bonds. First the learned potential PET-MAD-S 1.6 quenched 1 from the melt at about 60 K/ps, with springs to keep hot anions from pairing; learned NEP potentials quenched 5 from the melt at about 4 K/ps and a chosen density, with springs against gas molecules, and the learned PET-MAD-S 1.6 annealed those. r²SCAN then aged each by keeping whichever of over 100 local disturbances lowered it, and r²SCAN+rVV10 relaxed it to zero stress. Plain r²SCAN then relaxed its atoms once more. Each site is a random Si atom of a cell. The film only relaxes about the defect, and isn't melted or annealed with it, so an impurity that was there during growth may be bonded otherwise. Our plane-wave PAW DFT code relaxed each charge at fixed volume and spin, first in r²SCAN (500 eV) from distorted starts and from the neighbouring charges' structures, and then in HSE06 (450 eV) from the best of those, at the k-point (¼, ¼, ¼), with Γ too for the band edges. Spin–orbit coupling and zero-point motion are left out. Charged cells have Kumagai and Oba's correction, and vertical levels that of Gake et al., both in our own code, with the film's dielectric constants from perturbation theory in r²SCAN, at Γ in one to three of its cells.", "known_error": "In our tests, mostly on vacancies, H and main-group guests in oxides and nitrides, a site's thermodynamic level in HSE06 moved by 0.05 eV in VASP at the same structures (root mean square), by 0.2 in a cell four times as large, and by 0.2 with 60% more starts, which moved a mean of six sites by 0.1. Most hardly moved, and a few by 1 eV or more. Those starts moved HSE06's vertical levels by 0.4 eV, and formation energies in both HSE06 and r²SCAN by 0.2, apart from two sites in Si₃N₄. Where we compared them, HSE06's gaps of such cells lay from about 1.5 eV under measured ones (SiO₂ and AlN) to about 1 over (Nb₂O₅), so whether a level near an edge is in a real film's gap isn't settled.", "check_against_measurements": "We found no measured level of an identified defect in an amorphous nitride. In HSE06, eleven vertical levels in amorphous oxides were 0.9 eV from measured absorption, photoemission and detrapping energies (root mean square), which misses our bar of 0.6, though an absorption also has the attraction that these leave out. The error in a change was 1.2 eV, against 2.1 for predicting none. HSE06's thermodynamic levels in two silicate glasses failed against redox potentials in melts: under 80% of pairs were in order, and changes were worse than predicting none. A melt compensates each charge and these cells don't, and the errors follow the defect's charge, by about 1 eV for each unit.", "definitions": "A level is the Fermi level at which two relaxed charges are equal in energy, whatever barrier lies between them. A vertical level keeps the atoms of its first charge, and has no attraction between electron and hole. Each method's edges are its own highest filled and lowest empty levels of the same cell with nothing added. They can be tail states, and they and the film's own traps can lie on the miscoordinated atoms that a fast quench leaves. U is the level at which a charge gains an electron less that at which it loses one. It is given only at sites where every carrier is on or beside the defect, and the spin on the Fe changes in both steps with no bond between anions made or broken, so its mean needn't be the difference of the mean levels. A carrier counts as spread if under about half of it lies in a sphere of 15 atoms' volume. So small a cell can't hold a shallow, hydrogen-like state. A state with no unpaired electron is spin-restricted. Each method has its own state of each charge, which is the lowest that it found, except that one with a spread carrier has to be 0.7 eV lower to count, and one with a carrier trapped elsewhere 0.5 eV. Charges that weren't tried can be lower, as the film itself can trap further carriers. A bond is any contact within 0.45 Å of the covalent radii's sum that no third atom bridges at over 80°. Formation energies have the Fermi level at the method's own valence edge, and exchange atoms with bcc Fe and Si. They leave out what the glass itself gained, where undoing the defect shows a gain. If the Fe held all the change, its formal valence would be the charge plus 4. An atom's spin or share is that in its Voronoi cell.", "charges_tried": ["+1", "0", "−1", "−2"], "charges_left_out_as_too_large_for_the_cell": ["−3"], "site": "5 of 6", "place_angstrom": [10.76, 5.04, 5.11], "bonds_of_the_Si_that_was_there_in_r2scan": "O at 1.61, O at 1.66, N at 1.74, N at 1.75 Å", "the_host_cells_atoms_by_number_of_bonds_in_r2scan": {"N": {"2": 1, "3": 41, "4": 2}, "O": {"2": 22}, "Si": {"4": 43, "5": 1}}, "structure_before_relaxing_made_from_the_r2scan_host": {"lattice_angstrom": [[11.337, 0.254, -0.166], [0.25, 10.984, -0.148], [-0.163, -0.148, 10.613]], "positions_angstrom": {"N1": [8.77, 9.13, 2.86], "N2": [8.17, 6.69, 4.06], "N3": [2.21, 6.44, 2.21], "N4": [10.74, 3.15, 1.56], "N5": [10.92, 9.67, 0.27], "N6": [0.51, 2.91, 10.1], "N7": [9.17, 7.46, 9.51], "N8": [11.46, 5.09, 3.51], "N9": [9.17, 4.62, 10.14], "N10": [5.64, 9.97, 2.73], "N11": [2.77, 4.83, 10.33], "N12": [8.68, 7.69, 6.68], "N13": [3.48, 1.18, 2.65], "N14": [6.34, 8.63, 5.38], "N15": [10.79, 10.63, 2.88], "N16": [7.32, 0.22, 6.13], "N17": [9.13, 4.55, 5.44], "N18": [8.39, 0.29, 0.86], "N19": [7.36, 4.24, 8.06], "N20": [2.13, 9.41, 2.17], "N21": [6.39, 2.25, 1.66], "N22": [6.63, 4.73, 0.22], "N23": [3.69, 10.61, 0.24], "N24": [2.83, 3.4, 8.26], "N25": [6.66, 5.74, 5.85], "N26": [4.66, 9.15, 8.93], "N27": [-0.02, 8.02, 7.86], "N28": [7.24, 9.33, 8.19], "N29": [7.6, 2.59, 5.81], "N30": [10.2, 1.32, 5.37], "N31": [10.31, 1.21, 9.96], "N32": [4.44, 4.2, 2.03], "N33": [9.78, 2.94, 7.61], "N34": [3.45, 2.3, 0.21], "N35": [5.73, 0.41, 10.11], "N36": [-0.3, 5.66, 1.09], "N37": [4.19, 8.08, 0.94], "N38": [4.15, 10.43, 4.59], "N39": [1.0, 0.55, 1.45], "N40": [5.65, 1.64, 4.31], "N41": [7.08, 4.03, 3.27], "N42": [8.21, 1.09, 3.54], "N43": [3.41, 0.74, 8.56], "N44": [2.04, 3.66, 2.07], "O45": [8.64, 6.83, 1.38], "O46": [0.62, 1.98, 3.82], "O47": [2.84, 9.79, 6.75], "O48": [6.75, 6.8, 8.35], "O49": [4.02, 7.91, 3.65], "O50": [6.67, 9.06, 0.22], "O51": [5.06, 2.29, 6.97], "O52": [0.52, 1.46, 7.72], "O53": [2.27, 8.54, 9.3], "O54": [2.73, 1.44, 6.12], "O55": [5.36, 10.58, 6.89], "O56": [0.43, 7.13, 10.02], "O57": [11.25, 7.84, 2.88], "O58": [0.29, 3.57, 5.98], "O59": [11.05, 6.5, 5.73], "O60": [10.46, 8.98, 5.14], "O61": [1.41, 10.69, 4.75], "O62": [4.72, 5.31, 7.98], "O63": [9.66, 9.9, 8.8], "O64": [2.25, 6.2, 8.05], "O65": [7.69, 2.3, 9.94], "O66": [6.42, 7.59, 2.35], "Si67": [3.5, 2.73, 1.89], "Si68": [10.39, 7.86, 6.36], "Si69": [8.01, 7.57, 2.63], "Si70": [0.58, 3.35, 2.93], "Si71": [7.11, 1.43, 0.35], "Si72": [2.3, 3.22, 9.9], "Si73": [8.93, 10.81, 2.35], "Si74": [6.29, 5.47, 7.53], "Si75": [9.74, 10.73, 10.17], "Si76": [7.59, 3.95, 9.79], "Si77": [2.58, -0.01, 1.77], "Si78": [4.69, 0.44, 3.59], "Si79": [3.08, 7.94, 2.29], "Si80": [6.16, 4.05, 1.64], "Si81": [10.33, 8.99, 3.55], "Si82": [6.17, 1.63, 5.98], "Si83": [8.44, 3.68, 6.85], "Si84": [0.15, 1.75, 0.7], "Si85": [1.32, 7.36, 8.69], "Si86": [10.75, 4.36, 0.34], "Si87": [8.49, 1.17, 5.27], "Si88": [0.49, 6.15, 2.53], "Si89": [9.52, 6.41, 0.11], "Si90": [6.78, 9.85, 6.6], "Si91": [10.94, 2.48, 6.42], "Si92": [6.19, 9.74, 9.46], "Si93": [2.82, 10.85, 5.51], "Si94": [10.83, 2.22, 8.73], "Si95": [7.42, 7.27, 5.51], "Si96": [6.92, 2.29, 3.3], "Si97": [4.01, 0.77, 10.15], "Si98": [7.69, 5.04, 4.53], "Si99": [-0.05, 0.58, 4.32], "Si100": [3.54, 8.89, 10.19], "Si101": [3.5, 2.04, 7.45], "Si102": [8.02, 7.8, 8.29], "Si103": [5.09, 9.05, 4.19], "Si104": [0.59, 9.96, 1.65], "Si105": [10.56, 8.5, 9.36], "Si106": [3.0, 5.06, 1.48], "Si107": [4.04, 10.19, 7.76], "Si108": [3.27, 5.05, 8.63], "Si109": [5.71, 8.76, 1.49], "Fe110": [10.76, 5.04, 5.11]}}, "gap_in_hse06_ev": 4.71, "gap_in_r2scan_ev": 3.81, "levels": [{"charges": "+1/0", "above_valence_edge_in_hse06_ev": 0.24, "below_conduction_edge_in_hse06_ev": 4.47, "above_valence_edge_in_r2scan_ev": -0.24, "notes_on_hse06": ["Here a carrier lies mainly on the film's atoms beyond the defect's first neighbours at charge +1, in a trap that the film has anyway or that the defect made."]}, {"charges": "0/−1", "above_valence_edge_in_hse06_ev": 0.71, "below_conduction_edge_in_hse06_ev": 4.0, "above_valence_edge_in_r2scan_ev": 0.51, "notes_on_hse06": ["Here the spin changes on the atoms beside the Fe, and hardly on the Fe itself."]}, {"charges": "−1/−2", "above_valence_edge_in_hse06_ev": 3.72, "below_conduction_edge_in_hse06_ev": 1.0, "above_valence_edge_in_r2scan_ev": 3.38}], "vertical_levels": [{"from_charge": "0", "to_charge": "−1", "above_valence_edge_in_hse06_ev": 1.65, "below_conduction_edge_in_hse06_ev": 3.06}, {"from_charge": "−1", "to_charge": "−2", "above_valence_edge_in_hse06_ev": 4.5, "below_conduction_edge_in_hse06_ev": 0.22}, {"from_charge": "−2", "to_charge": "−1", "above_valence_edge_in_hse06_ev": 2.9, "below_conduction_edge_in_hse06_ev": 1.82}], "states_in_hse06": [{"charge": "+1", "unpaired_electrons": 3, "carriers": "some trapped elsewhere in the film", "lowest_of_the_charges_tried_at_fermi_levels": "below 0.24 eV", "formation_energy_in_r2scan_ev": 5.1, "correction_included_in_hse06_ev": 0.36, "bonds_of_the_added_Fe": "O at 1.76, O at 1.85, N at 1.89, N at 1.98 Å", "atoms_with_most_spin": [{"atom": "Fe110", "spin": 4.09}, {"atom": "N22", "spin": -0.83, "from_the_added_atom_angstrom": 6.3, "bonds": "Si at 1.73, Si at 1.74 Å"}, {"atom": "N17", "spin": -0.51, "from_the_added_atom_angstrom": 2.0, "bonds": "Si at 1.77, Si at 1.77, Fe at 1.98 Å"}, {"atom": "O59", "spin": 0.2, "from_the_added_atom_angstrom": 1.8, "bonds": "Si at 1.60, Fe at 1.76 Å"}], "other_minima": [{"uncorrected_energy_over_this_in_hse06_ev": 0.0, "unpaired_electrons": 5}], "unpaired_electrons_tried_in_either_method": [1, 3, 5], "starts": {"HSE06": 6, "r²SCAN": 15}, "largest_force_ev_per_angstrom": 0.015, "relaxed_positions_of_atoms_that_moved_over_0.15_angstrom": {"N8": [11.6, 5.12, 3.4], "N17": [8.94, 4.46, 5.51], "N22": [6.74, 4.79, 0.35], "O52": [0.46, 1.31, 7.81], "O58": [0.39, 3.35, 6.04], "Si83": [8.39, 3.59, 6.96]}}, {"charge": "0", "unpaired_electrons": 4, "carriers": "on or beside the defect", "lowest_of_the_charges_tried_at_fermi_levels": "above 0.24 eV and below 0.71 eV", "formation_energy_in_r2scan_ev": 4.85, "bonds_of_the_added_Fe": "O at 1.77, O at 1.86, N at 1.89, N at 1.98 Å", "atoms_with_most_spin": [{"atom": "Fe110", "spin": 4.09}, {"atom": "N17", "spin": -0.52, "from_the_added_atom_angstrom": 2.0, "bonds": "Si at 1.78, Si at 1.78, Fe at 1.98 Å"}, {"atom": "O59", "spin": 0.2, "from_the_added_atom_angstrom": 1.8, "bonds": "Si at 1.59, Fe at 1.77 Å"}, {"atom": "O58", "spin": 0.18, "from_the_added_atom_angstrom": 1.9, "bonds": "Si at 1.57, Fe at 1.86 Å"}], "other_minima": [{"uncorrected_energy_over_this_in_hse06_ev": -0.14, "unpaired_electrons": 6, "carriers": "some trapped elsewhere in the film"}], "unpaired_electrons_tried_in_either_method": [0, 2, 4, 6], "starts": {"HSE06": 2, "r²SCAN": 19}, "largest_force_ev_per_angstrom": 0.015, "relaxed_positions_of_atoms_that_moved_over_0.15_angstrom": {"N8": [11.59, 5.12, 3.4], "N17": [8.94, 4.46, 5.52], "O52": [0.46, 1.3, 7.8], "O58": [0.4, 3.34, 6.03], "Si83": [8.39, 3.6, 6.98], "Si98": [7.55, 5.05, 4.58]}}, {"charge": "−1", "unpaired_electrons": 5, "carriers": "on or beside the defect", "lowest_of_the_charges_tried_at_fermi_levels": "above 0.71 eV and below 3.72 eV", "formation_energy_in_r2scan_ev": 5.36, "correction_included_in_hse06_ev": 0.21, "bonds_of_the_added_Fe": "O at 1.80, O at 1.88, N at 1.92, N at 1.93 Å", "atoms_with_most_spin": [{"atom": "Fe110", "spin": 4.18}, {"atom": "O59", "spin": 0.19, "from_the_added_atom_angstrom": 1.8, "bonds": "Si at 1.59, Fe at 1.80 Å"}, {"atom": "N17", "spin": 0.17, "from_the_added_atom_angstrom": 1.9, "bonds": "Si at 1.72, Si at 1.73, Fe at 1.92 Å"}, {"atom": "O58", "spin": 0.16, "from_the_added_atom_angstrom": 1.9, "bonds": "Si at 1.57, Fe at 1.88 Å"}], "unpaired_electrons_tried_in_either_method": [1, 3, 5], "starts": {"HSE06": 1, "r²SCAN": 16}, "largest_force_ev_per_angstrom": 0.01, "relaxed_positions_of_atoms_that_moved_over_0.15_angstrom": {"N8": [11.59, 5.13, 3.41], "N17": [9.02, 4.55, 5.56], "N27": [-0.03, 8.17, 7.91], "O52": [0.45, 1.31, 7.8], "O58": [0.44, 3.35, 6.05], "O59": [11.17, 6.72, 5.79]}}, {"charge": "−2", "unpaired_electrons": 4, "carriers": "on or beside the defect", "lowest_of_the_charges_tried_at_fermi_levels": "above 3.72 eV", "formation_energy_in_r2scan_ev": 8.75, "correction_included_in_hse06_ev": 0.98, "bonds_of_the_added_Fe": "O at 1.87, O at 1.96, N at 2.00, N at 2.02 Å", "atoms_with_most_spin": [{"atom": "Fe110", "spin": 3.63}], "unpaired_electrons_tried_in_either_method": [0, 2, 4], "starts": {"HSE06": 1, "r²SCAN": 15}, "largest_force_ev_per_angstrom": 0.012, "relaxed_positions_of_atoms_that_moved_over_0.15_angstrom": {"N8": [11.7, 5.14, 3.41], "N17": [8.99, 4.57, 5.63], "N27": [-0.05, 8.18, 7.9], "O52": [0.43, 1.25, 7.83], "O58": [0.53, 3.23, 6.04], "O59": [11.16, 6.88, 5.62], "O60": [10.36, 9.22, 5.14], "Si68": [10.39, 8.03, 6.33], "Fe110": [10.89, 5.06, 5.25]}}]}